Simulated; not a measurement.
{"formula": "AgAlS2", "space_group": "I-42d", "property": "a U for most anions' p and metals' d shells, and the gap", "method": {"name": "ACBN0, starting from the crystal as relaxed in r²SCAN", "program": "Octopus 16.4; Quantum ESPRESSO 7.5", "run_in": "PBEsol+U by ACBN0", "as_run": ["Octopus calculated a U, less its J, for each shell below, from its own orbitals and occupations by ACBN0, self-consistently in PBEsol, without spin or spin–orbit coupling and with no atom moved."], "by_quantity": ["band gap: PBEsol with ACBN0's U's"], "in_general": "ACBN0 gives most anions' p shells and most metals' filled or filling d shells a U, from their Hartree–Fock energy, self-consistently in PBEsol without spin–orbit coupling. Its orbitals aren't orthogonalised, which can change gaps by 1 eV. A magnet starts from its ground state's order, and its orbitals' states aren't searched. On 67 crystals, four magnetic, our tests missed measured gaps by 0.5 eV on average, and by up to 2.4. Octopus calculates the U's and the bands, and Quantum ESPRESSO checks the gap with the same U's. Our own scripts read the gaps from them."}, "notes": ["Octopus calculated a U, less its J, for each shell below, from its own orbitals and occupations by ACBN0, self-consistently in PBEsol, without spin or spin–orbit coupling and with no atom moved.", "Hubbard U: Ag 4d 4.62 and S 3p 2.40 eV. No other shell gets one. A state counts towards a U by its share on that shell, so the U is smaller, often by half, where the shell's band mixes with another.", "The band edges were sought on the k-mesh, and at the ground state's own edges and nearest valleys."], "structure": {"cell": {"a": 5.732, "c": 10.34}, "sites": [["Ag", "4a", 0, 0, 0], ["Al", "4b", 0, 0, 0.5], ["S", "8d", 0.2953, 0.25, 0.125]], "relaxed_in": "r²SCAN", "starting_structure": "a measured one from the Crystallography Open Database"}, "values": {"band_gap_by_ACBN0_in_eV": 2.74, "mean_U_of_the_most_electronegative_anion's_p_shell_by_ACBN0_in_eV": 2.4}, "notes_on_the_results": {"notes": ["Band gap: those U's give 2.74 eV (Quantum ESPRESSO, which checks it, gives 2.75 eV). It is direct. In plain PBEsol, on the same structure, the gap is 1.84 eV."]}, "run_times": {"this_calculation": ["Octopus, PBEsol ACBN0 self-consistent DFT+U ground state with a second run without U (8 atoms, 32 k-points, 40×34×40 real-space grid): 11 min on 16 vCPUs (AMD EPYC)."]}}